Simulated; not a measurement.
{"material": "amorphous Al₃₇B₃₃Si₃₀ oxide", "family": "silicate glasses and oxynitrides", "design": {"base": "Si", "second": "B", "second_percent": 33, "third": "Al", "third_percent": 37, "fourth": null, "fourth_percent": 0, "nitrogen": 0}, "nominal_atomic_percent": {"Al": 13.96, "B": 12.45, "O": 62.26, "Si": 11.32}, "method": "One cell of this glass, which learned potentials quenched from the melt and DFT then relaxed. One cell's values scatter about the glass's. Springs kept the hot anions from pairing. So fast a quench leaves more disorder than a real glass has, and the composition may really crystallise or unmix. VASP then calculated the cells in r²SCAN+rVV10 at one k-point, without spin. A cell counts as relaxed if no force is over 0.15 eV/Å. A learned potential proposes how the ions follow a strain or a field, and directions in which it slides are pinned. That can leave one cell's modulus a fifth too high. The moduli are Voigt's averages, an upper bound. Neighbours are counted within 1.32 times the cation's usual distance to its three nearest anions, and their means are over the cations. The mean bond length averages each kind of bond's median. The formation energy is from the elements' crystals and molecules, whose runs had their own cutoff and k-meshes, with no correction. The electrons' responses are plain r²SCAN's. The spectrum is of independent electrons on a finer mesh, with the empty bands raised by HSE06's shift. Tauc's line is fitted where α is 30,000 to 200,000 per cm, and no gap is given where it ends well below the cells' lowest transitions. The index is at 633 nm, from ε∞ in a finite field, with that spectrum's dispersion.", "check_against_measurements": {"summary": "Against measurements on dense films and bulk glasses of oxides and oxynitrides, this method's mean error, and its root-mean-square error in a change, were: density 1% low and 5% (45 cases); Young's modulus 18% low and 21% (29 cases); index 1% high and 3% (34 cases); dielectric constant κ 3% low and 37% (76 cases); Tauc gap 13% low and 23% (31 cases, and 1 with no value). Over amorphous materials of all sorts, they were 1% high and 2% for 50 bond lengths, and 1% high and 13% for 53 coordination numbers. No formation energy or thermal conductivity was compared.", "properties": {"density": {"bar": "met", "least_change_taken_as_resolved": "12%"}, "Young's modulus": {"bar": "missed, with an error in a change of 21% (23% among films), against a bar of 11% and 64% for predicting no change", "least_change_taken_as_resolved": "26%"}, "refractive index": {"bar": "missed, with an error in a change of 4.1% among films, against a bar of 3.5% and 19% for predicting no change", "least_change_taken_as_resolved": "7%"}, "dielectric constant κ": {"bar": "missed, with an error in a change of 37% (45% among films), against a bar of 15% and 90% for predicting no change", "least_change_taken_as_resolved": "57%"}, "Tauc gap": {"bar": "missed, with an error in a change of 23%, against a bar of 9% and 39% for predicting no change", "least_change_taken_as_resolved": "26%"}, "mean bond length": {"bar": "missed, with an error in a change of 2.7% among films, against a bar of 2% and 22% for predicting no change", "least_change_taken_as_resolved": "4%"}, "mean coordination number": {"bar": "missed, with an error in a change of 13% (15% among films), against a bar of 10% and 69% for predicting no change", "least_change_taken_as_resolved": "17%"}}}, "atoms_in_the_cell": {"Al": 14, "B": 12, "O": 61, "Si": 11}, "density_g_per_cm3": 2.459, "youngs_modulus_gpa": 74.733, "mean_coordination": 3.757, "mean_bond_length_angstrom": 1.625, "formation_energy_ev_per_atom": -2.867, "bulk_modulus_gpa": 51.663, "shear_modulus_gpa": 29.682, "failures": [], "structure_from_the_learned_potential": {"cubic_cell_side_angstrom": 10.69, "positions_angstrom": {"Al": [[2.277, 4.606, 8.571], [4.835, 2.048, 3.288], [7.189, 4.704, 8.658], [0.217, 10.177, 0.11], [7.846, 1.054, 3.916], [3.065, 0.896, 9.496], [7.216, 10.618, 8.396], [4.932, 6.327, 9.847], [8.53, 0.715, 0.468], [7.64, 5.102, 3.495], [0.095, 1.756, 2.332], [2.011, 4.04, 3.381], [6.146, 7.54, 7.28], [6.582, 8.8, 10.057]], "B": [[9.817, 0.079, 8.325], [7.595, 7.487, 1.65], [6.339, 2.524, 5.671], [8.198, 7.346, 5.512], [2.543, 7.07, 10.023], [6.803, 1.989, 1.532], [3.817, 8.922, 9.496], [2.207, 0.125, 1.485], [8.842, 9.477, 5.111], [7.854, 3.901, 0.687], [4.798, 3.473, 7.463], [5.415, 2.107, 9.06]], "O": [[8.702, 8.494, 6.069], [1.562, 5.308, 7.182], [1.285, 4.022, 9.838], [7.626, 2.402, 0.435], [8.684, 4.379, 4.68], [7.338, 10.385, 10.265], [8.386, 4.653, 7.434], [4.994, 5.975, 0.817], [7.763, 4.633, 10.277], [7.091, 6.8, 6.001], [7.95, 4.243, 1.975], [6.27, 1.901, 4.425], [2.224, 7.439, 5.893], [9.881, 9.285, 4.191], [3.895, 5.37, 5.722], [1.873, 4.336, 1.719], [7.472, 0.931, 2.155], [4.63, 8.159, 6.754], [5.655, 2.536, 1.831], [9.81, 0.341, 9.703], [1.644, 5.275, 4.496], [7.873, 10.373, 4.938], [0.012, 8.469, 0.213], [4.906, 8.129, 9.906], [4.071, 10.188, 9.31], [9.568, 1.556, 3.898], [2.636, 9.895, 6.587], [0.852, 2.799, 3.81], [7.574, 2.548, 6.199], [6.052, 1.16, 8.376], [2.87, 9.671, 1.8], [4.267, 6.132, 3.296], [0.305, 7.383, 2.614], [8.799, 6.884, 4.302], [6.851, 6.641, 2.539], [2.03, 6.895, 0.554], [2.596, 8.307, 9.425], [6.095, 6.149, 8.524], [8.613, 8.219, 2.135], [4.57, 0.356, 3.124], [10.441, 2.984, 1.112], [5.175, 2.966, 6.237], [6.119, 4.618, 4.237], [3.676, 8.947, 4.371], [3.78, 3.498, 3.745], [10.124, 2.963, 6.225], [6.842, 8.872, 8.289], [0.26, 10.216, 7.801], [10.504, 5.681, 0.654], [5.809, 3.474, 8.531], [3.227, 6.018, 9.385], [3.586, 3.743, 7.831], [2.135, 1.28, 8.098], [8.702, 0.305, 7.635], [7.203, 7.586, 0.384], [1.726, 1.017, 2.329], [5.022, 8.422, 2.205], [0.919, 0.94, 5.678], [9.993, 0.341, 1.421], [1.864, 0.258, 0.087], [4.35, 2.046, 9.858]], "Si": [[9.678, 7.934, 3.338], [4.566, 4.91, 4.331], [8.702, 3.764, 6.145], [5.183, 6.793, 2.164], [3.329, 8.601, 5.918], [4.047, 9.549, 2.941], [0.685, 4.232, 0.633], [0.022, 2.09, 5.013], [1.513, 0.256, 7.034], [0.472, 7.13, 0.993], [2.274, 5.825, 5.852]]}}, "structure_relaxed_by_dft": {"cubic_cell_side_angstrom": 10.657, "positions_angstrom": {"Al": [[2.248, 4.576, 8.531], [4.816, 2.048, 3.274], [7.178, 4.706, 8.634], [0.212, 10.15, 0.105], [7.806, 1.021, 3.9], [3.054, 0.913, 9.482], [7.173, 10.593, 8.361], [4.902, 6.278, 9.807], [8.496, 0.712, 0.459], [7.63, 5.093, 3.498], [0.078, 1.749, 2.335], [2.009, 4.017, 3.361], [6.128, 7.512, 7.255], [6.54, 8.777, 10.029]], "B": [[9.776, 0.072, 8.286], [7.59, 7.467, 1.646], [6.319, 2.527, 5.648], [8.194, 7.306, 5.51], [2.523, 7.051, 9.962], [6.774, 1.988, 1.524], [3.795, 8.897, 9.461], [2.193, 0.125, 1.496], [8.828, 9.437, 5.123], [7.846, 3.9, 0.694], [4.767, 3.471, 7.431], [5.395, 2.124, 9.043]], "O": [[8.705, 8.448, 6.083], [1.534, 5.292, 7.15], [1.248, 3.996, 9.791], [7.61, 2.398, 0.432], [8.681, 4.364, 4.672], [7.286, 10.367, 10.231], [8.386, 4.652, 7.427], [4.997, 5.928, 0.806], [7.752, 4.63, 10.247], [7.071, 6.767, 5.98], [7.942, 4.235, 1.983], [6.25, 1.888, 4.408], [2.199, 7.433, 5.865], [9.875, 9.257, 4.203], [3.884, 5.372, 5.717], [1.887, 4.292, 1.693], [7.436, 0.918, 2.144], [4.617, 8.126, 6.731], [5.633, 2.553, 1.824], [9.76, 0.334, 9.668], [1.646, 5.265, 4.46], [7.833, 10.307, 4.923], [0.022, 8.444, 0.21], [4.872, 8.087, 9.884], [4.058, 10.168, 9.299], [9.524, 1.538, 3.895], [2.653, 9.879, 6.574], [0.835, 2.796, 3.798], [7.548, 2.556, 6.188], [6.027, 1.185, 8.343], [2.83, 9.62, 1.808], [4.256, 6.114, 3.282], [0.348, 7.366, 2.617], [8.795, 6.852, 4.294], [6.84, 6.621, 2.538], [2.043, 6.876, 0.543], [2.57, 8.286, 9.361], [6.079, 6.138, 8.496], [8.618, 8.185, 2.137], [4.554, 0.36, 3.072], [10.382, 2.979, 1.12], [5.15, 2.965, 6.209], [6.11, 4.6, 4.238], [3.682, 8.922, 4.354], [3.765, 3.486, 3.743], [10.101, 2.934, 6.233], [6.798, 8.851, 8.261], [0.265, 10.184, 7.773], [10.478, 5.665, 0.666], [5.781, 3.498, 8.507], [3.204, 5.991, 9.324], [3.547, 3.703, 7.799], [2.128, 1.292, 8.082], [8.663, 0.295, 7.59], [7.2, 7.58, 0.381], [1.714, 1.019, 2.339], [5.015, 8.394, 2.179], [0.933, 0.931, 5.65], [9.959, 0.339, 1.417], [1.853, 0.27, 0.093], [4.337, 2.063, 9.853]], "Si": [[9.682, 7.908, 3.342], [4.556, 4.9, 4.326], [8.692, 3.756, 6.14], [5.18, 6.762, 2.146], [3.322, 8.58, 5.896], [4.037, 9.511, 2.918], [0.675, 4.21, 0.627], [0.019, 2.078, 5.003], [1.519, 0.261, 7.015], [0.489, 7.112, 0.994], [2.255, 5.818, 5.826]]}}, "run_times": ["melt and quench on the learned potential PET-MAD-S 1.6 (with VASP's single points, to correct its pressure), 6 runs (98 to 101 atoms): 4,633 to 8,493 s each on 4 vCPUs (AMD EPYC).", "r²SCAN+rVV10 relaxation in VASP, 6 runs (98 to 101 atoms): 257 to 390 s each on 16 vCPUs (AMD EPYC, Intel Xeon).", "r²SCAN response to a field in VASP, 4 runs (98 to 101 atoms): 736 to 2,237 s each on 16 vCPUs (AMD EPYC, Intel Xeon).", "r²SCAN response to a field in VASP (again, by damped steps, as the Born charges had missed their sum rule), 3 runs (98 to 101 atoms): 1,386 to 2,774 s each on 16 vCPUs (AMD EPYC, Intel Xeon).", "r²SCAN+rVV10 force constants in VASP, 4 runs (98 to 101 atoms): 601 to 829 s each on 16 vCPUs (AMD EPYC, Intel Xeon).", "r²SCAN+rVV10 elastic constants in VASP, 6 runs (98 to 101 atoms): 724 to 1,441 s each on 16 vCPUs (AMD EPYC).", "HSE06 levels in VASP, 4 runs (98 to 101 atoms): 103 to 296 s each on 16 vCPUs (AMD EPYC, Intel Xeon).", "r²SCAN optical spectrum in VASP, 4 runs (98 to 101 atoms): 451 to 568 s each on 16 vCPUs (AMD EPYC, Intel Xeon)."]}